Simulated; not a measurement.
{"series": "Guests making the same hops into vacancies of amorphous W₄N, in which only the guest changes", "guest": "Ge", "host": "amorphous W₄N", "what": "One Ge atom on a site of W, hopping into a vacancy of that site's element beside it. A real glass needn't diffuse by vacancies, which can close up, above all when it's warm.", "method": "Plane-wave PAW DFT in our DFT code, in neutral cells at the host's own lattice, with a Gaussian smearing of 0.1 eV and no vibrational terms. r²SCAN relaxed the atoms to about 0.025 eV/Å, and ran climbing-image elastic bands to 0.06, at the one k-point (¼, ¼, ¼) and without the program's default test that a top has only one unstable direction. Its energies are single points with a search for lower electronic states, on a shifted 2×2×2 mesh, with a smooth cutoff centred on 510 eV, and are extrapolated to no smearing. PBEsol and RPBE have the same structures, scaled to the host's volume in that functional, with no relaxation or search of their own, so a very low barrier can come out negative. They start from r²SCAN's state, or for a foreign guest from V to Ni afresh, with a moment on it.", "search": "The learned potential PET-MAD-S 1.6 tried 24 random vacancies, each with up to three of its nearest like atoms. 24 stayed open at both ends of a hop with a barrier, and each took its easiest such hop. r²SCAN ran 12 of them for the host's own atom, and these are among those that it confirmed. So they aren't a fair sample of all its sites, and probably favour that atom over a guest. A guest starts from that atom's band. The potential also relaxed three bowed paths for it, and r²SCAN ran the lowest that went another way, if that was about as low. Other neighbours' hops, and the vacancy's way back round the guest, weren't tried.", "definitions": "The substitution energy is that of exchanging a host atom for the guest, with both elements as reservoirs. It and the binding count from any lower state to which the host relaxed once its atom was put back (host_settled_by_eV). A vacancy's formation energy is against its own element too. The binding is positive where the guest makes the vacancy cheaper to form. The barrier is the path's top over its start. The activation over the host's own atom is the guest's barrier, less that atom's on the same hop and less the binding. An element's reference is its crystal, relaxed in each functional: diamond-type Ge; body-centred cubic W. A rate is (kT/h) exp(−barrier/kT), with that prefactor assumed, for a guest that is already at the start. It ignores the hop back, and so is no rate of diffusion. Neighbours lie within 0.45 Å of the sum of the two covalent radii. Charges and volumes are Bader's, and are null where the program warned of unstable basins at or beside the guest, and for Be, whose charges proved erratic. Moments are Hirshfeld's, and in a host that is otherwise no magnet a small one on the cell alone may be an artefact. atoms_near lists those within 3.6 Å of the guest, by their x, y and z from it in Å. band is at the one k-point, and gives each image's distance of the guest from its start in Å, and its energy in eV. Of the other bands, an unfinished one was usually stopped as too high, so its top is no saddle, and one to no well ends under 0.05 eV below its top. band's_warnings are the program's own codes. estimated_change_at_a_relaxed_volume_eV comes from the pressures and the bulk modulus, and isn't included in any value.", "lab_check": "This sort of host hasn't been checked. In metallic glasses, changes between guests in the main method's mean activation over the host's own atom missed those in measured activation energies of diffusion by 105% of their size.", "known_errors": "Sites differ, and one guest's barriers in one host scatter by a median 60% of their mean. A missed path leaves a barrier too high. Twice as many bowed paths from another seed moved 48 barriers by a mean of 0.000 eV (0.0% of their mean size). Going from the one k-point to the mesh moved 1309 barriers of voids and vacancies by a mean of 0.05 eV (5% of their mean size), and a 3×3×3 mesh then moved 16 voids' barriers by a mean of 0.02 eV (1% of their mean size). VASP's r²SCAN, on the same structures, differed from 23 barriers by a mean of 0.005 eV (0.5% of their mean size). The test of a top's order left 13 voids' barriers unchanged, 12 of them in metallic glasses. Three more, in trial cells of nitrides, gave no comparison, as the repeat found a lower start. No larger cell was tried.", "the_host": {"cells": "3 periodic cells with no surface, chosen from four or five for a low energy and no strong Bragg peak, though so small a cell can be partly ordered or demixed. Learned potentials quenched them from the melt (NEP89, under 1 GPa, at about 200 and 600 K/ps; PET-MAD-S 1.6 at about 1000 K/ps), with springs to keep hot anions from pairing. The learned PET-MAD-S 1.6 annealed each briefly and kept whichever of 550 or more local disturbances, swaps of unlike atoms among them, lowered it, and r²SCAN relaxed it to about zero stress. Such a glass can still settle further, and a deposited film can be more porous, less pure or crystalline.", "atoms_in_a_cell": {"N": 20, "W": 80}, "in_r²SCAN_without_spin": {"density_g_cm3": 17.42, "one_cell's_rough_bulk_modulus_GPa": 300, "states_at_the_Fermi_level_per_eV_and_atom": 0.53, "mean_Bader_charges_e": {"N": -1.56, "W": 0.39}}}, "over_the_hops": {"on_W_sites": {"substitution_energy_eV": {"count": 4, "mean": {"r²SCAN": 0.16, "PBEsol": -0.02, "RPBE": 0.22}, "r²SCAN's_range": [-0.31, 1.13], "r²SCAN's_standard_error": 0.33, "methods'_agreement_beyond_0.05_eV": {"on_each_member's_sign": {"agree": 2, "disagree": 1, "too_close_to_tell": 1}, "on_each_pair's_order": {"agree": 5, "disagree": 0, "too_close_to_tell": 1}}}, "binding_to_the_vacancy_eV": {"count": 3, "mean": {"r²SCAN": 0.28, "PBEsol": 0.25, "RPBE": 0.28}, "r²SCAN's_range": [0.17, 0.37], "r²SCAN's_standard_error": 0.06, "methods'_agreement_beyond_0.05_eV": {"on_each_member's_sign": {"agree": 3, "disagree": 0}, "on_each_pair's_order": {"agree": 2, "disagree": 0, "too_close_to_tell": 1}}}, "barrier_eV": {"count": 3, "mean": {"r²SCAN": 0.46, "PBEsol": 0.36, "RPBE": 0.38}, "r²SCAN's_range": [0.36, 0.59], "r²SCAN's_standard_error": 0.07, "methods'_agreement_beyond_0.05_eV": {"on_each_member's_sign": {"agree": 3, "disagree": 0}, "on_each_pair's_order": {"agree": 2, "disagree": 1}}}, "activation_over_the_host's_own_atom_eV": {"count": 3, "mean": {"r²SCAN": -0.69, "PBEsol": -0.63, "RPBE": -0.71}, "r²SCAN's_range": [-1.07, -0.35], "r²SCAN's_standard_error": 0.21, "methods'_agreement_beyond_0.05_eV": {"on_each_member's_sign": {"agree": 3, "disagree": 0}, "on_each_pair's_order": {"agree": 3, "disagree": 0}}}}}, "hops": [{"hop": 1, "cell": 1, "between_sites_of": "W", "barrier_eV": {"r²SCAN": 0.59, "PBEsol": 0.53, "RPBE": 0.49}, "end_over_start_eV": {"r²SCAN": -0.19, "PBEsol": -0.19, "RPBE": -0.19}, "substitution_energy_eV": {"r²SCAN": -0.09, "PBEsol": -0.26, "RPBE": 0.03}, "binding_to_the_vacancy_eV": {"r²SCAN": 0.17, "PBEsol": 0.18, "RPBE": 0.19}, "activation_over_the_host's_own_atom_eV": {"r²SCAN": -1.07, "PBEsol": -1.02, "RPBE": -1.09}, "barrier_of_the_host's_own_atom_eV": {"r²SCAN": 1.49, "PBEsol": 1.36, "RPBE": 1.4}, "vacancy's_formation_energy_with_no_guest_eV": {"r²SCAN": 2.78, "PBEsol": 2.84, "RPBE": 2.61}, "log10_of_the_hop's_rate_per_s": {"100 °C": {"r²SCAN": 4.9, "PBEsol": 5.8, "RPBE": 6.3, "spread": 1.4}, "400 °C": {"r²SCAN": 8.7, "PBEsol": 9.2, "RPBE": 9.5, "spread": 0.8}}, "in_r²SCAN": {"with_no_vacancy": {"distance_from_the_site_Å": 0.0, "neighbours": {"W": {"count": 12, "shortest_Å": 2.57, "mean_Å": 2.8}}, "charge_e": -0.46, "volume_Å³": 14.4, "moment_μB": 0.0}, "at_the_start": {"neighbours": {"W": {"count": 10, "shortest_Å": 2.55, "mean_Å": 2.78}}, "charge_e": -0.42, "volume_Å³": 16.0, "moment_μB": 0.0, "atoms_near": "W -1.33 -1.67 1.39; W 1.60 1.35 -1.69; W -0.81 2.35 -1.10; W -2.60 -0.42 -0.74; W 2.68 0.00 0.56; W -0.54 -0.27 -2.68; W 0.65 0.06 2.68; W 1.14 2.39 1.08; W 1.98 -1.63 -1.55; W -0.58 -2.68 -1.31; W 1.85 -2.23 1.82"}, "at_the_top": {"neighbours": {"W": {"count": 6, "shortest_Å": 2.52, "mean_Å": 2.7}}, "charge_e": -0.31, "volume_Å³": 16.4, "moment_μB": 0.0, "atoms_near": "W -0.14 1.76 -1.80; W -0.66 -2.36 0.75; W 1.82 1.79 0.51; W 1.38 -0.60 2.13; W -1.95 -1.11 -1.39; W 2.21 0.67 -2.27; W 3.23 -0.61 -0.11; W -2.92 1.44 -0.53; W -0.63 3.18 0.68; W 0.13 -0.92 -3.21; W -3.13 -0.73 1.11; W 0.18 1.73 3.03; W -1.51 -0.76 3.06; N 2.18 1.28 2.44"}, "moving_most_across_the_top": "the guest", "at_the_end": {"neighbours": {"W": {"count": 11, "shortest_Å": 2.69, "mean_Å": 2.79}}, "charge_e": -0.58, "volume_Å³": 15.9, "moment_μB": 0.0}, "jump_Å": 2.19, "neighbours_left_behind": 5, "other_atoms_that_moved_over_1_Å": [], "band": [[0.0, 0.0], [0.0, 0.08], [0.4, 0.19], [1.1, 0.51], [1.6, 0.24], [2.1, -0.16], [2.2, -0.28]], "moved_with_spin": false, "rise_in_the_cell's_pressure_from_start_to_top_GPa": -0.03, "estimated_change_at_a_relaxed_volume_eV": {"barrier": 0.0}}}, {"hop": 2, "cell": 1, "between_sites_of": "W", "barrier_eV": {"r²SCAN": 0.36, "PBEsol": 0.25, "RPBE": 0.35}, "end_over_start_eV": {"r²SCAN": -1.96, "PBEsol": -2.01, "RPBE": -1.85}, "substitution_energy_eV": {"r²SCAN": 1.13, "PBEsol": 0.98, "RPBE": 1.03}, "binding_to_the_vacancy_eV": {"r²SCAN": 0.3, "PBEsol": 0.21, "RPBE": 0.27}, "activation_over_the_host's_own_atom_eV": {"r²SCAN": -0.65, "PBEsol": -0.5, "RPBE": -0.56}, "barrier_of_the_host's_own_atom_eV": {"r²SCAN": 0.72, "PBEsol": 0.54, "RPBE": 0.64}, "vacancy's_formation_energy_with_no_guest_eV": {"r²SCAN": 2.78, "PBEsol": 2.98, "RPBE": 2.64}, "log10_of_the_hop's_rate_per_s": {"100 °C": {"r²SCAN": 8.0, "PBEsol": 9.5, "RPBE": 8.2, "spread": 1.5}, "400 °C": {"r²SCAN": 10.4, "PBEsol": 11.3, "RPBE": 10.6, "spread": 0.9}}, "in_r²SCAN": {"with_no_vacancy": {"distance_from_the_site_Å": 0.7, "neighbours": {"W": {"count": 8, "shortest_Å": 2.48, "mean_Å": 2.7}}, "charge_e": -0.43, "volume_Å³": 15.7, "moment_μB": 0.0}, "at_the_start": {"neighbours": {"W": {"count": 7, "shortest_Å": 2.44, "mean_Å": 2.64}}, "charge_e": -0.35, "volume_Å³": 16.5, "moment_μB": 0.0, "atoms_near": "W -0.13 0.22 2.43; W 0.04 2.01 -1.54; N 0.88 -2.32 -0.84; W -1.94 -0.05 -1.80; W 1.15 2.19 0.96; W -2.00 1.66 0.70; W -1.24 -2.36 -0.40; N 1.69 0.89 -1.98; W 0.85 -2.34 1.36; N -2.24 0.28 2.24; N -3.28 0.09 -0.22; W 0.66 -0.13 -3.46"}, "at_the_top": {"neighbours": {"W": {"count": 7, "shortest_Å": 2.44, "mean_Å": 2.66}}, "charge_e": -0.32, "volume_Å³": 16.5, "moment_μB": 0.0, "atoms_near": "W -0.30 0.17 2.42; W -0.08 1.98 -1.58; W 0.98 2.23 0.95; N 0.65 -2.43 -0.82; N 1.56 0.84 -1.99; W -1.51 -2.18 -0.31; W -2.18 1.51 0.62; W -1.92 -0.06 -1.96; W 0.65 -2.43 1.36; N -3.16 -0.28 -0.26; N -2.39 0.20 2.26; W 0.53 -0.20 -3.46"}, "moving_most_across_the_top": "N, 3.2 Å from the guest", "at_the_end": {"neighbours": {"W": {"count": 10, "shortest_Å": 2.61, "mean_Å": 2.87}}, "charge_e": -0.44, "volume_Å³": 17.4, "moment_μB": 0.0}, "jump_Å": 2.95, "neighbours_left_behind": 5, "other_atoms_that_moved_over_1_Å": [], "band": [[0.0, 0.0], [0.1, 0.14], [0.2, 0.28], [0.4, 0.26], [0.8, 0.26], [1.7, -0.73], [2.4, -1.58], [2.8, -1.9], [2.9, -2.0], [3.0, -1.84], [3.0, -1.86]], "band's_warnings": ["neb_end_point"], "other_bands'_tops_eV": ["0.28"], "moved_with_spin": false, "rise_in_the_cell's_pressure_from_start_to_top_GPa": -0.54, "estimated_change_at_a_relaxed_volume_eV": {"barrier": -0.01}}}, {"hop": 3, "cell": 2, "between_sites_of": "W", "barrier_eV": {"r²SCAN": 0.42, "PBEsol": 0.3, "RPBE": 0.29}, "end_over_start_eV": {"r²SCAN": 0.34, "PBEsol": 0.24, "RPBE": 0.27}, "substitution_energy_eV": {"r²SCAN": -0.07, "PBEsol": -0.18, "RPBE": 0.07}, "binding_to_the_vacancy_eV": {"r²SCAN": 0.37, "PBEsol": 0.36, "RPBE": 0.39}, "activation_over_the_host's_own_atom_eV": {"r²SCAN": -0.35, "PBEsol": -0.36, "RPBE": -0.47}, "barrier_of_the_host's_own_atom_eV": {"r²SCAN": 0.39, "PBEsol": 0.3, "RPBE": 0.37}, "vacancy's_formation_energy_with_no_guest_eV": {"r²SCAN": 1.91, "PBEsol": 2.06, "RPBE": 1.84}, "log10_of_the_hop's_rate_per_s": {"100 °C": {"r²SCAN": 7.2, "PBEsol": 8.8, "RPBE": 8.9, "spread": 1.7}, "400 °C": {"r²SCAN": 10.0, "PBEsol": 10.9, "RPBE": 11.0, "spread": 1.0}}, "in_r²SCAN": {"with_no_vacancy": {"distance_from_the_site_Å": 0.1, "neighbours": {"W": {"count": 11, "shortest_Å": 2.55, "mean_Å": 2.82}}, "charge_e": -0.5, "volume_Å³": 15.9, "moment_μB": 0.0}, "at_the_start": {"neighbours": {"W": {"count": 10, "shortest_Å": 2.64, "mean_Å": 2.87}}, "charge_e": -0.46, "volume_Å³": 18.3, "moment_μB": 0.0, "atoms_near": "W 1.50 1.99 0.88; W 1.02 -0.67 2.47; W -0.15 -2.30 -1.53; W -1.32 -2.17 1.11; W -0.90 0.69 -2.58; W -2.61 -0.91 -0.84; W 1.94 1.30 -1.74; W -0.72 2.67 -0.93; W 1.53 -2.58 0.67; W 3.16 -0.25 0.44; N 2.84 -1.94 -0.72"}, "at_the_top": {"neighbours": {"W": {"count": 7, "shortest_Å": 2.64, "mean_Å": 2.86}}, "charge_e": -0.31, "volume_Å³": 18.0, "moment_μB": 0.0, "atoms_near": "W 2.14 1.53 0.11; W -0.68 -2.57 0.40; W 1.66 -1.20 1.75; W -0.13 2.15 -1.66; W -1.98 -1.30 -1.55; W -0.19 3.08 0.77; N -3.14 0.28 -0.58; W -2.53 2.04 0.38; W -1.52 1.19 2.73; W -3.04 -0.72 1.23; W -0.31 0.28 -3.38; W 1.33 1.71 2.70; W 0.46 -2.68 -2.21"}, "moving_most_across_the_top": "the guest", "at_the_end": {"neighbours": {"W": {"count": 10, "shortest_Å": 2.68, "mean_Å": 2.87}}, "charge_e": -0.41, "volume_Å³": 17.4, "moment_μB": 0.0}, "jump_Å": 1.58, "neighbours_left_behind": 5, "other_atoms_that_moved_over_1_Å": [], "band": [[0.0, 0.0], [0.3, 0.06], [0.5, 0.21], [0.8, 0.33], [1.0, 0.38], [1.2, 0.36], [1.6, 0.29]], "moved_with_spin": false, "rise_in_the_cell's_pressure_from_start_to_top_GPa": -0.05, "estimated_change_at_a_relaxed_volume_eV": {"barrier": 0.0}}}, {"hop": 4, "cell": 3, "between_sites_of": "W", "no_barrier": "From both sites the guest relaxed to within 1 Å of one place, so it makes no hop between them.", "no_binding": "Beside the vacancy the guest led to an arrangement that is lower for the host's own atom too, and that gain would count as binding.", "substitution_energy_eV": {"r²SCAN": -0.31, "PBEsol": -0.64, "RPBE": -0.24}, "barrier_of_the_host's_own_atom_eV": {"r²SCAN": 0.61, "PBEsol": 0.49, "RPBE": 0.56}, "vacancy's_formation_energy_with_no_guest_eV": {"r²SCAN": 2.11, "PBEsol": 2.2, "RPBE": 1.99}, "in_r²SCAN": {"with_no_vacancy": {"distance_from_the_site_Å": 0.7, "neighbours": {"W": {"count": 8, "shortest_Å": 2.52, "mean_Å": 2.74}}, "charge_e": -0.62, "volume_Å³": 17.5, "moment_μB": 0.0}, "at_the_start": {"neighbours": {"W": {"count": 5, "shortest_Å": 2.61, "mean_Å": 2.78}}, "charge_e": -0.45, "volume_Å³": 20.8, "moment_μB": 0.0, "atoms_near": "W -1.51 -0.12 2.12; W 0.55 -0.72 -2.48; W 1.91 1.83 -0.94; W 0.55 -2.58 1.26; W 1.11 1.96 1.86; N 2.33 -1.42 1.10; W -1.79 -1.86 -2.07; W 3.17 0.47 1.16; W -2.74 -2.02 0.47; W 3.13 -1.07 -0.97; W -1.50 2.76 1.47; N 0.49 3.27 -1.11; N -1.88 2.21 -2.03"}}}], "run_times": ["r²SCAN relaxations and elastic bands in our DFT code, for a hop into a vacancy, 3 runs (99 atoms): 30 to 52 s each on one H200.", "searches for lower electronic states, and single points in r²SCAN, PBEsol and RPBE, in our DFT code, 7 runs (99 to 100 atoms): 28 to 94 s each on one H200.", "a search for paths on the learned potential PET-MAD-S 1.6, 4 runs (99 atoms): 532 to 639 s each on 4 vCPUs (AMD EPYC).", "r²SCAN relaxations and elastic bands in our DFT code, for a hop into a vacancy, 5 runs (99 atoms): 21 to 47 s each on one H100.", "searches for lower electronic states, and single points in r²SCAN, PBEsol and RPBE, in our DFT code, 8 runs (99 to 100 atoms): 32 to 117 s each on one H100.", "r²SCAN relaxations in our DFT code, of a guest on the host's site, 4 runs (100 atoms): 126 to 468 s each on 8 vCPUs (AMD EPYC, Intel Xeon).", "r²SCAN relaxation of an element's crystal in our DFT code, 2 runs (1 to 2 atoms): 7 to 9 s each on 8 vCPUs (AMD EPYC).", "PBEsol relaxation of an element's crystal in our DFT code, 2 runs (1 to 2 atoms): 6 to 7 s each on 8 vCPUs (AMD EPYC).", "RPBE relaxation of an element's crystal in our DFT code, 2 runs (1 to 2 atoms): 7 to 8 s each on 8 vCPUs (AMD EPYC)."]}